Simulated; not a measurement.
{"formula": "Sr3MgSi2O8", "space_group": "P-3m1", "property": "vacancy", "of": {"defect": "Sr vacancy", "charge": 0}, "method": {"name": "r²SCAN supercell, relaxed in a fixed cell", "program": "dft", "known_error": "In 25 pure metals the vacancy's energy was 0.3 eV from the measured one on average and up to 1.1 eV off, and five vacancies other than O's in compounds with a gap were 0.2 to 1.1 eV too low; no alloy or metallic compound was checked, and of magnetic compounds only two oxides, whose O vacancies were 0.3 and 0.9 eV too high."}, "notes": ["Only the neutral defect was calculated, though in a crystal with a gap a charged one may cost less.", "An element's sites are numbered in the order in which the structure lists them.", "The remaining notes are on the crystal's structure and ground state.", "The gap in r²SCAN is typically 20 to 30% too narrow, by our tests."], "caution": "Some of these results are doubtful; see the notes after them.", "structure": {"cell": {"a": 5.449, "c": 6.925}, "sites": [["Sr", "1a", 0, 0, 0], ["Sr", "2d", "1/3", "2/3", 0.3419], ["Mg", "1b", 0, 0, 0.5], ["Si", "2d", "1/3", "2/3", 0.7775], ["O", "2d", "1/3", "2/3", 0.0075], ["O", "6i", 0.1733, 0.8267, 0.6841]], "relaxed_in": "r²SCAN", "starting_structure": "a calculated one from the Alexandria database"}, "values": {"formation_energy_with_its_atom_put_in_its_element_eV": null, "element_as": null, "change_of_net_moment_muB": null}, "ground_state": {"method": "r²SCAN", "program": "dft", "energy_above_hull_meV_per_atom": 6, "magnetic_order": "none"}, "notes_on_the_results": {"notes": ["Those differ slightly, which adds to the error of any difference between the runs, and can by itself fail a check.", "Its energy isn't settled. The crystal itself has a lower form, into which the defect lets it relax. With the atom put back, the supercell of 112 atoms relaxes to 5 meV per atom under the crystal, or 0.60 eV in all. There O has moved furthest, by 0.40 Å, and to within 0.1 Å the space group is C2/c. In a supercell of 112 atoms that repeats every 10.9 Å, the calculation gave 9.65 eV for the vacancy on Sr2, against fcc Sr (space group Fm-3m, ferromagnetic in r²SCAN, unlike the real metal; the moments lower that metal by about 8 meV per Sr atom). The vacancy is set against the supercell relaxed without it, which lies 0.60 eV under the undistorted crystal. The cell's net moment changed by 1.95 μB. A lone vacancy's energy in this crystal may be very different, so nothing here counts as a value. A learned potential (PET-OMat) finds the crystal itself ready to distort, as DFT does, so DFT started from the undistorted crystal. There was no general search for other minima, and one may be lower. Eight further starting structures for DFT had a new bond between two of the vacancy's anions. One of those gave the lowest form, though those anions moved apart again. Its lead over the other forms may include the crystal's own gain.", "The remaining notes are on the crystal's structure and ground state.", "The crystal lies 6 meV per atom above another structure of this formula, one from the Materials Project in space group C2/c."]}, "run_times": {"this_property": ["The learned potential PET-OMat, relaxations of a supercell with a vacancy (111 atoms, 2 defect positions): 2.2 min on 16 vCPUs (AMD EPYC).", "r²SCAN relaxation in a fixed cell, 18 runs (9 k-points): from 29 s (111 atoms, 6 steps) to 4.5 min (111 atoms, spin-polarised, 11 steps) on 16 vCPUs (AMD EPYC), summing to 36 min.", "r²SCAN single point, 30 runs: from 29 s to 2.4 min (both of those: 111 atoms, 9 k-points, spin-polarised) on 16 vCPUs (AMD EPYC), summing to 42 min.", "r²SCAN single point, 2 runs (14 atoms): 8 s (72 k-points) and 8 s (144 k-points) on 4 vCPUs (AMD EPYC).", "r²SCAN single point, 2 runs (111 atoms, 9 k-points, spin-polarised): 4.4 to 26 min each on 16 vCPUs (AMD EPYC).", "Together these used 30 vCPU-hours.", "Its runs, timed or not, include those on the perfect crystal, but not any shared ones behind its element's energy."]}}